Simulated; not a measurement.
{"formula": "BaSrSn2Se4", "space_group": "P2/m", "property": "band gap under pressure", "method": {"name": "r²SCAN+rVV10, from cells of slightly less and more volume with the shape and atoms relaxed, at 0 K", "program": "dft", "known_error": "In our tests of r²SCAN on nine mostly stiff crystals without moments, the gap's dE/d ln V was on average 1.0 eV from the measured one and its dE/dP 7 meV per GPa, though a soft crystal's error per GPa can be many times that."}, "notes": ["The slopes leave out spin–orbit coupling, which can change them.", "The remaining notes are on the crystal's structure and ground state.", "The gap in r²SCAN+rVV10 is typically 20 to 30% too narrow, by our tests."], "structure": {"cell": {"a": 7.642, "b": 4.406, "c": 7.652, "beta": 109.38}, "sites": [["Ba", "1a", 0, 0, 0], ["Sr", "1e", 0.5, 0.5, 0], ["Sn", "1f", 0, 0.5, 0.5], ["Sn", "1g", 0.5, 0, 0.5], ["Se", "2m", 0.2537, 0, 0.74], ["Se", "2n", 0.2622, 0.5, 0.2644]], "relaxed_in": "r²SCAN+rVV10", "starting_structure": "a calculated one from the Alexandria database"}, "values": {"gap_slope_with_pressure_meV_per_GPa": -25.4, "gap_slope_with_log_volume_eV": 1.23, "least_direct_gap_slope_with_log_volume_eV": 1.23, "hydrostatic_bulk_modulus_GPa": 48.5}, "ground_state": {"method": "r²SCAN+rVV10", "program": "dft", "energy_above_hull_meV_per_atom": 104, "band_gap_eV": 1.25, "band_gap_with_spin_orbit_eV": 1.2, "magnetic_order": "none"}, "notes_on_the_results": {"notes": ["With 2% less and more volume (steps of 0.02 in ln V), and the shape and atoms relaxed, the pressure changes by +1.01 and −0.93 GPa, which is a bulk modulus of 48.5 GPa. Each 1% of volume changes a by 0.35%, b by 0.37% and c by 0.29%, and the angles too.", "The r²SCAN+rVV10 gap changes by −26 meV when squeezed and by +23 meV when stretched, so dE/d ln V is 1.23 eV and dE/dP is −25.4 meV per GPa.", "The gap stays direct, so the least direct gap has nearly the same slope."]}, "run_times": {"this_property": ["r²SCAN+rVV10 relaxation in a fixed cell, 7 runs (8 atoms, 144 k-points): from 8 s (1 step) to 13 s (2 steps) on 16 vCPUs (AMD EPYC), summing to 71 s.", "r²SCAN+rVV10 single point with band energies, 3 runs (8 atoms, bands at 48 k-points): from 16 s (48 k-points) to 17 s (36 k-points) on 4 vCPUs (AMD EPYC), summing to 49 s.", "Together these used 22 vCPU-minutes."]}}